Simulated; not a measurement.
{"formula": "Gd2Pd2In", "space_group": "P4/mbm", "property": "magnetic ground state among collinear orders", "method": {"name": "r²SCAN", "program": "dft", "known_error": "On compounds whose moments are Gd's in our tests, it told rightly whether a magnet has a net moment or is an antiferromagnet in 74 of 88, and gave a net moment to 14 of the 68 antiferromagnets. Its competing phases and elements may have used one too. Put on one zero, their energies agreed within 0.13 meV per atom in nine of ten, but about one magnetic run in fifty ended in another state."}, "notes": ["The moments are spins alone, and a site's is that within a sphere whose radius is about 0.4 of its atom's shortest bond.", "r²SCAN can choose the wrong magnetic order in a metal."], "caution": "Some of these results are doubtful; see the notes after them.", "structure": {"cell": {"a": 7.72, "c": 3.767}, "sites": [["Gd", "4g", 0.1751, 0.6751, 0], ["Pd", "4h", 0.3722, 0.8722, 0.5], ["In", "2b", 0, 0, 0.5]], "relaxed_in": "r²SCAN", "starting_structure": "a calculated one from the Materials Project"}, "values": {"magnetic_order": "antiferromagnetic", "kind_of_order_is_decided_in_this_method": true, "net_moment_μB_per_formula_unit": 0.0, "site_moments_μB": {"Gd": [7.07, -7.07]}, "list_of_orders": [{"order": "the ground state's order (spins opposed in all of the Gd–Gd pairs at 3.75 Å, none at 3.82 Å, all at 4.04 Å and none at 5.71 Å)", "energy_meV_per_magnetic_atom": -11.6}, {"order": "spins opposed in all of the Gd–Gd pairs at 3.75 Å, all at 3.82 Å, half at 4.04 Å and all at 5.71 Å", "energy_meV_per_magnetic_atom": -8.2}, {"order": "spins opposed in all of the Gd–Gd pairs at 3.75 Å, none at 3.82 Å, half at 4.04 Å and all at 5.71 Å", "energy_meV_per_magnetic_atom": -7.4}, {"order": "spins opposed in none of the Gd–Gd pairs at 3.75 Å, none at 3.82 Å, half at 4.04 Å and all at 5.71 Å", "energy_meV_per_magnetic_atom": -6.9}, {"order": "parallel spins", "energy_meV_per_magnetic_atom": 0}]}, "ground_state": {"method": "r²SCAN", "program": "dft", "energy_above_hull_meV_per_atom": 0}, "notes_on_the_results": {"notes": ["By their coarse meshes of k-points, the list's energies can be several meV off.", "Learned potentials relaxed some other structures of this formula and put them higher, and DFT didn't calculate them, so one may still be lower.", "Spins are opposed in all of the Gd–Gd pairs at 3.77 Å and in none at 3.82 Å.", "This is the lowest state found from 11 collinear starts. The list's distances and energies, per Gd, are from rougher runs with fewer k-points, on the structure relaxed from parallel spins. With the two compared states relaxed and with the full k-points, this state lies 9.9 meV per Gd below parallel spins. The list leaves out further states, from −5.3 up."]}}